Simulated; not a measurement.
{"formula": "MoSi2O6", "space_group": "C2/c", "property": "electronic permittivity and Born charges", "method": {"name": "HSE06 perturbation theory, with the ions held, on the structure from r²SCAN+U (U = 2.7 eV on Mo), in its magnetic order", "program": "dft", "known_error": "In our tests of HSE06 on 15 magnetic insulators, beside four in which it gave no value or didn't finish, the electronic permittivity was typically 6% from the measured one, and no crystal's mean error was much over 10%, except in two compounds of Eu, whose values were 20 and 51% too high, but no tested crystal had a moment on a 4d or 5d metal."}, "notes": ["The indices and the reflectance, at normal incidence, hold well below the gap and above the vibrations, and the polarisability is by Clausius and Mossotti's relation. A single permittivity is a mean over directions, and the single index and the reflectance follow from the mean electronic permittivity. The principal indices are listed lowest first, and the birefringence is their spread.", "Tensors have x along a and y in the plane of a and b, and a Born tensor is that of the atom at its site's listed position, with a row for each direction of the field. An element's sites are numbered in the structure's order.", "The remaining notes are on the crystal's structure and ground state.", "The gap in r²SCAN+U may be too narrow, but a U on Mo or W can also open a gap in a crystal that is really a metal.", "r²SCAN+U can choose the wrong magnetic order, or give one to a crystal that really has none."], "caution": "Some of these results are doubtful; see the notes after them.", "values": {"electronic_permittivity": 3.33, "refractive_index": 1.83, "principal_refractive_indices": [1.808, 1.826, 1.841], "birefringence": 0.033, "reflectance_below_the_gap": 0.085, "electronic_polarisability_Å3_per_formula_unit": 11.5, "electronic_permittivity_tensor": [[3.36, 0, 0.05], [0, 3.33, 0], [0.05, 0, 3.3]], "born_charges_e": [{"site": "Mo", "mean": 4.71, "tensor": [[5.09, 0, -0.29], [0, 4.39, 0], [-0.41, 0, 4.65]]}, {"site": "Si", "mean": 3.8, "tensor": [[3.72, 1.26, 0.15], [0.35, 3.95, 0.13], [0.45, 0.12, 3.71]]}, {"site": "O1", "mean": -2.1, "tensor": [[-2.24, -0.54, -0.36], [-0.57, -1.46, 0.57], [-0.47, 0.46, -2.59]]}, {"site": "O2", "mean": -2.18, "tensor": [[-2.47, -1.91, 0.03], [-1.36, -2.98, -0.03], [0.08, -0.07, -1.1]]}, {"site": "O3", "mean": -1.87, "tensor": [[-1.56, 0.3, 0.33], [0.3, -1.7, -0.88], [0.15, -0.76, -2.35]]}]}, "structure": {"cell": {"a": 9.721, "b": 9.066, "c": 5.367, "beta": 110.74}, "sites": [["Mo", "4e", 0, 0.107, 0.25], ["Si", "8f", 0.1939, 0.4188, 0.2473], ["O", "8f", 0.1233, 0.0643, 0.6337], ["O", "8f", 0.1399, 0.2508, 0.2092], ["O", "8f", 0.1386, 0.498, 0.4642]], "relaxed_in": "r²SCAN+U (U = 2.7 eV on Mo)", "starting_structure": "a calculated one from the Alexandria database"}, "ground_state": {"method": "r²SCAN+U", "program": "dft", "energy_above_hull_meV_per_atom": 85, "magnetic_order": "ferromagnetic", "kind_of_order_is_decided_in_this_method": false}, "notes_on_the_results": {"notes": ["Where the gap without exact exchange is narrow or closed, as it is here, HSE06's electronic permittivity can be far off.", "The structure's stability wasn't tested in HSE06. In r²SCAN+U a vibration at Γ is imaginary, at 104i cm⁻¹.", "The remaining notes are on the crystal's structure and ground state.", "Started from a learned potential's guess instead, DFT relaxes the crystal into another form, with space group C2/c and 11.98 Å³ per atom, which is 5 meV per atom lower.", "Another structure of this formula, one from the Materials Project in space group C2/c too but with its atoms arranged differently, lies 5 meV per atom below the crystal.", "A U works against bonds between atoms of Mo or W, and favours moments in their place: in our tests with r²SCAN, it removed the pairs of MoO₂'s measured structure, and took the real La₂Mo₂O₇ from 9 to 67 meV per atom above the hull. Here such atoms have moments and lie near enough to bond, so those moments, the structure and any gap may be false, and the crystal may seem more stable than it is."]}, "run_times": {"this_property": ["HSE06 single point (18 atoms, 36 k-points, spin-polarised): 2.0 min on 16 vCPUs (AMD EPYC).", "HSE06 DFPT permittivity and Born charges with their ground state (18 atoms, 36 k-points, 4×4×4 k-mesh for the field's response in a reduced basis, 288-point k-mesh for the sum of the electric susceptibility, 12-point k-mesh for the exact exchange in that response, spin-polarised): 45 min on 32 vCPUs (AMD EPYC).", "Together these used 24 vCPU-hours."]}}